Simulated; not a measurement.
{"formula": "SrLaPSe", "space_group": "R3m", "property": "band gap", "method": {"name": "HSE06, without phonons or spin–orbit coupling, but for the values that name the coupling", "program": "dft", "known_error": "In our tests on 150 semiconductors to which it gave 1 to 4 eV, HSE06 missed the measured gap by 0.3 eV on average, and was up to about 1 eV too narrow in ionic ones."}, "notes": ["In our tests on 16 gaps under 4 eV, HSE06 with the coupling was 0.2 eV narrower than measured on average, and it can be 1 eV narrower in an ionic crystal.", "Coordinates of k are in the reciprocal axes of the conventional cell."], "structure": {"cell": {"a": 4.346, "c": 21.43}, "sites": [["Sr", "3a", 0, 0, 0], ["La", "3a", 0, 0, 0.4901], ["P", "3a", 0, 0, 0.7523], ["Se", "3a", 0, 0, 0.2444]], "relaxed_in": "r²SCAN+rVV10", "starting_structure": "a calculated one from the Alexandria database"}, "values": {"band_gap_eV": 1.57, "gap_type": "indirect", "valence_top_at": "Γ", "conduction_bottom_at": "zone-boundary point k = (0, 0.5, 1)", "least_direct_gap_eV": 1.86, "least_direct_gap_at": "zone-boundary point k = (0, 0.5, 1)", "band_gap_with_spin_orbit_eV": 1.52}, "ground_state": {"method": "r²SCAN+rVV10", "program": "dft", "energy_above_hull_meV_per_atom": 65, "band_gap_eV": 1.26, "magnetic_order": "none"}, "notes_on_the_results": {"notes": ["The gap with spin–orbit coupling is HSE06's, less the 0.05 eV that the coupling takes from the gap in r²SCAN on this structure."]}, "run_times": {"this_property": ["HSE06 single point with band energies (4 atoms, 108 k-points, bands at 2 k-points): 15 s on 16 vCPUs (AMD EPYC).", "r²SCAN single point, 2 runs (4 atoms): 5 s (108 k-points) and 8 s (392 k-points) on 4 vCPUs (AMD EPYC).", "r²SCAN single point with band energies, 2 runs (4 atoms, 108 k-points): 5 s (bands at 8 k-points) and 8 s (bands at 68 k-points) on 4 vCPUs (AMD EPYC).", "r²SCAN+SOC single point with band energies (4 atoms, 108 k-points, with a search for the band edges over many further k-points): 13 s on 16 vCPUs (AMD EPYC).", "Together these used 9.2 vCPU-minutes.", "Of these, the runs added for a study of the band edges with spin–orbit coupling (methods run: r²SCAN, r²SCAN+SOC) used 5.2 vCPU-minutes.", "A calculation may also rest on runs that weren't added for it."]}}